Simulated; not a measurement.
{"formula": "Mg3Ni3PtO8", "space_group": "R-3m", "property": "dielectric response", "method": {"name": "r²SCAN+U (U = 2.4 eV on Ni) finite displacements for the vibrations and the Born charges, by forces and Berry phases, and HSE06 perturbation theory for the electronic permittivity, at 0 K, in its magnetic order", "program": "dft", "known_error": "In our tests of this method on magnetic insulators in which HSE06 gave a value, most of them with a U, the electronic permittivity was typically 5% from the measured one (12 crystals, whose mean errors reached 10%), and the static one typically 7% (15, many measured at room temperature, whose mean errors reached 21%)."}, "notes": ["Perturbation theory here doesn't take r²SCAN with spin, so the electronic permittivity is HSE06's, on the same structure.", "The indices and the reflectance, at normal incidence, hold well below the gap and above the vibrations, and the polarisability is by Clausius and Mossotti's relation. A single permittivity is a mean over directions, and the single index and the reflectance follow from the mean electronic permittivity. The principal indices are listed lowest first, and the birefringence is their spread.", "Tensors have x along a and y in the plane of a and b, and a Born tensor is that of the atom at its site's listed position, with a row for each direction of the field. An element's sites are numbered in the structure's order.", "The listed frequencies are harmonic, at Γ and transverse, with each degenerate set given once. Stability away from Γ wasn't calculated.", "The values leave out spin–orbit coupling.", "The remaining notes are on the crystal's structure and ground state.", "In our tests on oxides of divalent Mn or Ni, the gap in r²SCAN with a U was mostly too narrow, by up to 1.8 eV.", "r²SCAN+U can choose the wrong magnetic order, or give one to a crystal that really has none."], "structure": {"cell": {"a": 5.987, "c": 14.531}, "sites": [["Mg", "9d", 0.5, 0, 0.5], ["Ni", "9e", 0.5, 0, 0], ["Pt", "3a", 0, 0, 0], ["O", "6c", 0, 0, 0.2484], ["O", "18h", 0.1593, 0.8407, 0.0795]], "relaxed_in": "r²SCAN+U (U = 2.4 eV on Ni)", "starting_structure": "a calculated one from the Alexandria database"}, "values": {"static_permittivity": 9.36, "electronic_permittivity": 4.0, "ionic_permittivity": 5.36, "refractive_index": 2.0, "principal_refractive_indices": [1.92, 2.038, 2.038], "birefringence": 0.118, "reflectance_below_the_gap": 0.111, "electronic_polarisability_Å3_per_formula_unit": 17.9, "static_permittivity_tensor": [[9.35, 0, 0], [0, 9.35, 0], [0, 0, 9.38]], "electronic_permittivity_tensor": [[4.15, 0, 0], [0, 4.15, 0], [0, 0, 3.68]], "born_charges_e": [{"site": "Mg", "mean": 2.17, "tensor": [[1.43, 0, 0], [0, 2.26, -0.25], [0, -0.2, 2.81]]}, {"site": "Ni", "mean": 2.01, "tensor": [[2.8, 0, 0], [0, 1.91, 0.31], [0, 0.25, 1.3]]}, {"site": "Pt", "mean": 2.2, "tensor": [[2.42, 0, 0], [0, 2.42, 0], [0, 0, 1.78]]}, {"site": "O1", "mean": -2.02, "tensor": [[-2.0, 0, 0], [0, -2.0, 0], [0, 0, -2.05]]}, {"site": "O2", "mean": -1.78, "tensor": [[-1.93, 0.16, -0.11], [0.16, -1.74, 0.06], [-0.16, 0.09, -1.67]]}], "infrared_active_frequencies_cm-1": [161, 172, 178, 227, 253, 255, 327, 348, 358, 404, 405, 449, 459, 491, 493, 576, 584], "permittivity_that_each_adds": [0.05, 0.26, 0.41, 0.09, 0.01, 0.05, 0.11, 0.11, 0.05, 1.47, 2.18, 0.02, 0.0, 0.01, 0.05, 0.11, 0.4], "other_optical_frequencies_cm-1": [194, 217, 325, 328, 332, 334, 456, 537, 539, 579, 612], "highest_polar_longitudinal_frequency_cm-1": 668}, "ground_state": {"method": "r²SCAN+U", "program": "dft", "energy_above_hull_meV_per_atom": 24, "magnetic_order": "antiferromagnetic"}, "notes_on_the_results": {"notes": ["Of the 5.36 that the ions add to the mean permittivity, 2.18 comes from the vibration at 405 cm⁻¹ (kinetic energy 74% O and 20% Mg) and 1.47 from that at 404 cm⁻¹ (57% Mg and 43% O). The lowest vibration that adds 0.1 or more is at 172 cm⁻¹ (47% Pt, 37% Ni and 10% O), and adds 0.26. The polar vibrations' mean frequency, weighted by what each adds and taken over inverse squares, is 324 cm⁻¹.", "The lowest optical vibration's kinetic energy is 85% Ni, and the highest one's 100% O.", "The structure's symmetry forbids piezoelectricity.", "For comparison, the crystal was relaxed again and calculated wholly in PBEsol, with a U of 6.2 eV on Ni. Its volume there is 0.1% larger. Its gap on the k-mesh is then 2.60 eV. That gives a mean electronic permittivity of 4.43 and a static one of 9.97, with the lowest vibration at 159 cm⁻¹. That relaxation, and any run in PBEsol with phonons or Berry phases, count in this record's times, but not in its values."]}, "run_times": {"this_property": ["r²SCAN+U finite-difference Γ-point phonons with their ground state (30 atoms, 32 k-points, spin-polarised): 2.0 min on 16 vCPUs (AMD EPYC).", "r²SCAN+U single point with Berry-phase polarisation, 12 runs (30 atoms, 4×4×4 k-mesh, spin-polarised): 11 s to 2.1 min each on 16 vCPUs, summing to 11 min.", "HSE06 single point (30 atoms, 16 k-points, spin-polarised): 45 s on 16 vCPUs (Intel Xeon).", "HSE06 DFPT permittivity and Born charges with their ground state (30 atoms, 16 k-points, further k-points of its own for the field's response, spin-polarised): 3.3 min on 32 vCPUs (Intel Xeon).", "PBEsol+U single point (30 atoms, 32 k-points, spin-polarised): 16 s on 4 vCPUs (Intel Xeon).", "PBEsol+U single point (30 atoms, 196 k-points, spin-polarised): 17 s on 16 vCPUs (Intel Xeon).", "PBEsol+U relaxation (30 atoms, 32 k-points, spin-polarised, 5 steps): 12 s on 16 vCPUs (Intel Xeon).", "PBEsol+U single point with band energies, 3 runs (30 atoms, 196 k-points, spin-polarised): from 11 s (bands at 20 k-points) to 32 s (bands at 40 k-points) on 16 vCPUs, summing to 71 s.", "PBEsol+U DFPT Γ-point phonons, permittivity and Born charges with their ground state (30 atoms, 49 k-points, further k-points of its own for the field's response, spin-polarised): 6.0 min on 16 vCPUs (Intel Xeon).", "Together these used 7.5 vCPU-hours."]}}